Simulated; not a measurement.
{"formula": "CaRh3C", "space_group": "Pm-3m", "property": "magnetocrystalline anisotropy and orbital moments", "method": {"name": "r²SCAN with spin–orbit coupling, by second variation with a local stand-in for r²SCAN's exchange–correlation kernel in the spins' response", "program": "dft", "known_error": "We haven't tested its orbital moments against measurements."}, "notes": ["Orbital moments are means over a site's atoms, within atomic spheres, in second variation, and positive where parallel to the atom's spin.", "The finest k-mesh has 729 points, with 51 empty bands and a smearing of 0.1 eV."], "caution": "The crystal's structure or ground state is in some doubt; see the notes after the results.", "values": {"anisotropy_constant_MJ_per_m3": null, "spin_magnetisation_T": 0.08, "orbital_moments_μB": {"spins along a": {"Rh": 0.006}}}, "structure": {"cell": {"a": 4.133}, "sites": [["Ca", "1a", 0, 0, 0], ["Rh", "3c", 0, 0.5, 0.5], ["C", "1b", 0.5, 0.5, 0.5]], "relaxed_in": "r²SCAN", "starting_structure": "a calculated one, made by putting other elements into a structure from the Materials Project or the Crystallography Open Database and relaxing it with the learned potential PET-OMat"}, "ground_state": {"method": "r²SCAN", "program": "dft", "energy_above_hull_meV_per_atom": 0, "magnetic_order": "ferromagnetic", "kind_of_order_is_decided_in_this_method": false}, "notes_on_the_results": {"notes": ["Spin–orbit coupling is added to the collinear state by second variation. In r²SCAN the spin moments within atomic spheres are Rh 0.15 μB.", "The crystal and its order are cubic, so to second order in the coupling no direction is favoured. The fourth-order constant that is left isn't calculated. In a metal it is usually some hundredths of a MJ/m³, but can be much more where an atom has a large orbital moment.", "The remaining notes are on the crystal's structure and ground state.", "The magnetic order is undecided, since the lowest states are too close to rank with confidence. DFT often gives a metal weak moments that the real one lacks, so this one's may not be real."]}, "run_times": {"this_property": ["r²SCAN single point with force-theorem magnetic anisotropy (5 atoms, 9×9×9 k-mesh, spin-polarised): 24 s on 4 vCPUs (AMD EPYC)."]}}